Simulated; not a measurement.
{"formula": "BaLa4Ti4O15", "space_group": "P-3c1", "property": "refractive index and optical absorption", "method": {"name": "r²SCAN by independent particles, moved to HSE06's gap, without excitons, local fields, phonons or spin–orbit coupling", "program": "dft", "known_error": "In our tests on 54 crystals with direct gaps over 1.2 eV, it missed the refractive index measured below the gap by 3% on average, while Abbe numbers were about a quarter too high, and absorption near the edge was often only half the measured."}, "notes": ["r²SCAN misplaces the f levels of La, so the transitions from or to them are unreliable.", "The onsets share the error of HSE06's gap. In our tests on 35 oxides of early transition metals to which it gave over 4 eV, HSE06's gap was always wider than the measured one, mostly an edge of absorption, by 1.0 eV on average.", "The remaining notes are on the crystal's structure and ground state.", "In a wide-gap oxide of Ti, V, Nb, Ta, Mo or W, the gap in r²SCAN is typically 0 to 15% below the measured edge of absorption, by our tests."], "structure": {"cell": {"a": 5.586, "c": 22.044}, "sites": [["Ba", "2a", 0, 0, 0.25], ["La", "4d", "1/3", "2/3", 0.0401], ["La", "4d", "1/3", "2/3", 0.3579], ["Ti", "4c", 0, 0, 0.0889], ["Ti", "4d", "1/3", "2/3", 0.1977], ["O", "6f", 0.4764, 0, 0.25], ["O", "12g", 0.1054, 0.3392, 0.4476], ["O", "12g", 0.1161, 0.3423, 0.6471]], "relaxed_in": "r²SCAN", "starting_structure": "a calculated one from the Alexandria database"}, "values": {"refractive_index_at_long_wavelengths": 2.25, "electronic_permittivity": 5.07, "refractive_index_at_589_nm": 2.32, "refractive_index_at_589_nm_by_polarisation": {"across c": 2.35, "along c": 2.26}, "birefringence_at_long_wavelengths": 0.087, "birefringence_at_589_nm": 0.093, "abbe_number": 25, "onset_of_direct_absorption_at_1_per_μm_eV": 4.26, "onset_above_band_gap_eV": 0.03, "onset_of_direct_absorption_at_10_per_μm_eV": 4.53, "direct_absorption_at_589_nm_per_μm": 0, "efficiency_of_an_ideal_solar_cell_0.5_μm_thick_by_direct_absorption_percent": 0.0}, "ground_state": {"method": "r²SCAN", "program": "dft", "energy_above_hull_meV_per_atom": 20, "magnetic_order": "none"}, "notes_on_the_results": {"notes": ["Every transition is moved up by 1.11 eV, which makes the least direct gap 4.23 eV, as in HSE06. That is also its band gap.", "The transition across r²SCAN's least direct gap, at Γ, is weak: its Kane energy 2|p|²/m is 0.58 eV, as a mean over polarisations (0.29 across c and 1.2 along c). That is summed over the 6 transitions within about 0.03 eV of the lowest. The first transition at that point whose mean Kane energy is 1 eV or more lies 0.19 eV higher.", "The polarisations' onsets lie close together: their spread, from where one reaches 1 per μm to where all do, is 0.06 eV.", "Up to 11 eV, the mean ε₂, smoothed by 0.1 eV, has peaks of 6.3 at 5.8 eV and 6.0 at 9.8 eV.", "The remaining notes are on the crystal's structure and ground state.", "Another structure of this formula, one from the Materials Project in space group P3c1, lies 9 meV per atom below the crystal."]}, "run_times": {"this_property": ["HSE06 single point with band energies (48 atoms, 16 k-points, bands at 4 k-points): 50 s on 32 vCPUs (Intel Xeon).", "r²SCAN single point with independent-particle optics (48 atoms, 36 k-points, 471 bands, k·p interpolation between the k-points): 1.7 min on 16 vCPUs (Intel Xeon).", "r²SCAN single point with independent-particle optics (48 atoms, 36 k-points, 1 k-point for the optics, 218 empty bands): 34 s on 16 vCPUs (Intel Xeon).", "Together these used 63 vCPU-minutes."]}}